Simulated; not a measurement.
{"formula": "LiScPtIn", "space_group": "F-43m", "property": "optical response and colour of a metal", "method": {"name": "r²SCAN", "program": "dft", "known_error": "In our tests on 21 metals, its reflectance near 633 nm missed the measured one by 4 percentage points in the median, but by 19 to 28 in copper, TiN and AuAl₂, and in an earlier test by 38 in VN."}, "notes": ["The spectrum is that of independent particles, without local fields or spin–orbit coupling. The free electrons' damping isn't calculated, but taken as 0.1 eV. The transitions between bands are smeared by 0.1 eV, and their lifetimes, which would smooth peaks and dips, are left out.", "A reflectance is a flat surface's at normal incidence, and the colour is that of its mirror reflection in daylight. They and ε are means over polarisations. The film is free-standing and has that mean ε, and the sunlight is AM1.5G. The sphere is far smaller than the wavelength, and a value for a range is a mean over photon energy. The dip is the lowest clear local minimum from 390 to 750 nm, and its place is only rough.", "The lowest plasmon is taken as the first energy at which ε₁ rises through zero with an ε₂ under 2, or under 5 if that zero is sharp. The strongest peak of energy loss can lie far higher."], "structure": {"cell": {"a": 6.52}, "sites": [["Li", "4a", 0, 0, 0], ["Sc", "4c", 0.25, 0.25, 0.25], ["Pt", "4b", 0.5, 0.5, 0.5], ["In", "4d", 0.75, 0.75, 0.75]], "relaxed_in": "r²SCAN", "starting_structure": "a calculated one from the Open Quantum Materials Database"}, "values": {"unscreened_plasma_energy_of_free_electrons_eV": 4.25, "lowest_plasmon_eV": 1.27, "interband_onset_eV": null, "width_of_clear_window_above_plasmon_eV": 0.0, "reflectance_percent": {"450 nm": 45, "550 nm": 52, "633 nm": 43, "650 nm": 40}, "permittivity_at_633_nm": {"ε1": 21, "ε2": 7.1}, "dip_in_reflectance": {"wavelength_nm": 490, "reflectance_percent": 43}, "interband_ε2": {"0.5 eV": 19, "0.75 eV": 5.7, "1 eV": 3.1, "1.25 eV": 2.2, "1.5 eV": 1.1, "2 eV": 9.3, "3 eV": 14, "5 eV": 10}, "colour_CIELAB": {"L*": 75, "a*": -3, "b*": 5, "C*": 6}, "sunlight_absorbed_by_an_opaque_piece_percent": 53, "daylight_through_a_10_nm_film_percent": 22, "absorption_of_a_small_sphere_in_water_um2_per_um3": {"400 to 700 nm": 10, "700 to 1350 nm": 11}, "mean_interband_ε2_from_800_to_2500_nm": 4.6}, "ground_state": {"method": "r²SCAN", "program": "dft", "energy_above_hull_meV_per_atom": 0, "magnetic_order": "none"}, "notes_on_the_results": {"notes": ["With the transitions between bands, the lowest plasmon lies at 1.27 eV, where the mean ε₁ rises through zero and ε₂, with the free electrons' part, is 3.0. With such a loss a zero counts only if its width is under a fifth of its energy, and this one's width is 0.22 eV, which depends on the assumed damping.", "Up to 8 eV, the mean ε₂ of the transitions between bands has local peaks of 26 at 2.2 eV, 16 at 5.4 eV and 5.7 at 7.4 eV. It is already over 1 at 0.3 eV, the lowest energy that is looked at, so no onset is given. It is over 1 at the plasmon, so no clear window, in which it would stay under 1, opens there.", "Between 0.5 and 5 eV, a small sphere of it in water absorbs with its most prominent peak at 4.44 eV, where its cross-section for each volume is 70 μm² per μm³ and ε is −1.5 + 6.1i. The sphere's plasmon needs ε₁ near −3.5 and a small ε₂."]}, "run_times": {"this_property": ["r²SCAN single point with independent-particle optics (4 atoms, 1,024 k-points, 55 bands, k·p interpolation between the k-points): 27 s on 4 vCPUs (Intel Xeon)."]}}